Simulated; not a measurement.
{"series": "Ions by the loss of Me from TiMeFₙ, in the gas", "what_changes": "the number of F ligands, n", "about": "These values are gathered from the members' own records, and the series may have further members that aren't given here. A pair of members is compared in the methods that have both. The methods disagree on it if two put it in opposite orders, each by more than any stated margin, and it's otherwise too close to tell if one is within that margin. Signs are counted likewise. A percentage is null where the mean size is within the margin. Agreement between methods doesn't show that they're right.", "quantities": [{"quantity": "the threshold at 0 K of dissociative attachment, with the electron on what is lost, in eV", "methods_and_checks": ["A threshold is the least energy that an electron has to bring for the parts at rest, with no barrier or resonance calculated, and a negative one means that the step gives out energy. Single points in PySCF, in a triple-zeta basis with diffuse functions (quadruple zeta for CCSD(T)), on ωB97X-D3(BJ) structures, with a shared spin–orbit shift and, unless the value is vertical, zero-point energy. A member may never have been made. Each ion has the lowest form that any start reached. Other isomers weren't searched for, and may lie lower. Thresholds of attachment aren't checked against measurements."], "members": [{"member": "e⁻ + TiMe → Ti + CH3⁻", "note": "The methods disagree on the spin of Ti: the quintet is lower in r²SCAN-D4, by up to 0.37 eV. The relaxed Ti is taken as the triplet in every method.", "ωB97M-V": 2.06, "PBE0-D3(BJ)": 2.56, "r²SCAN-D4": 2.91, "B2GP-PLYP-D3(BJ)": 2.04, "CCSD(T)": 1.94}, {"member": "e⁻ + TiMeF → TiF + CH3⁻", "ωB97M-V": 2.7, "PBE0-D3(BJ)": 2.73, "r²SCAN-D4": 2.74, "B2GP-PLYP-D3(BJ)": 2.76, "CCSD(T)": 2.8}, {"member": "e⁻ + TiMeF2 → TiF2 + CH3⁻", "ωB97M-V": 2.72, "PBE0-D3(BJ)": 2.79, "r²SCAN-D4": 2.82, "B2GP-PLYP-D3(BJ)": 2.76, "CCSD(T)": 2.82}, {"member": "e⁻ + TiMeF3 → TiF3 + CH3⁻", "ωB97M-V": 2.33, "PBE0-D3(BJ)": 2.48, "r²SCAN-D4": 2.66, "B2GP-PLYP-D3(BJ)": 2.48, "CCSD(T)": 2.46}], "agreement": {"margin": 0.05, "all methods": {"on_each_member's_sign": {"agree": 4, "disagree": 0}, "on_each_pair's_order": {"agree": 2, "disagree": 3, "too_close_to_tell": 1}}, "PBE0-D3(BJ) against ωB97M-V": {"on_each_member's_sign": {"agree": 4, "disagree": 0}, "on_each_pair's_order": {"agree": 4, "disagree": 1, "too_close_to_tell": 1}, "mean_difference": 0.187, "mean_absolute_difference_as_percent_of_the_mean_size": 7.6, "mean_absolute_difference_in_changes_between_members_as_percent_of_their_mean_size": 63.4}, "r²SCAN-D4 against ωB97M-V": {"on_each_member's_sign": {"agree": 4, "disagree": 0}, "on_each_pair's_order": {"agree": 2, "disagree": 3, "too_close_to_tell": 1}, "mean_difference": 0.33, "mean_absolute_difference_as_percent_of_the_mean_size": 13.5, "mean_absolute_difference_in_changes_between_members_as_percent_of_their_mean_size": 113.2}, "B2GP-PLYP-D3(BJ) against ωB97M-V": {"on_each_member's_sign": {"agree": 4, "disagree": 0}, "on_each_pair's_order": {"agree": 5, "disagree": 0, "too_close_to_tell": 1}, "mean_difference": 0.0575, "mean_absolute_difference_as_percent_of_the_mean_size": 2.8, "mean_absolute_difference_in_changes_between_members_as_percent_of_their_mean_size": 22.6}, "CCSD(T) against ωB97M-V": {"on_each_member's_sign": {"agree": 4, "disagree": 0}, "on_each_pair's_order": {"agree": 5, "disagree": 0, "too_close_to_tell": 1}, "mean_difference": 0.0525, "mean_absolute_difference_as_percent_of_the_mean_size": 4.6, "mean_absolute_difference_in_changes_between_members_as_percent_of_their_mean_size": 31.9}}}, {"quantity": "the threshold at 0 K of dissociative ionisation, in eV", "methods_and_checks": ["A threshold is the least energy that an electron has to bring for the parts at rest, with no barrier or resonance calculated, and a negative one means that the step gives out energy. Single points in PySCF, in a triple-zeta basis with diffuse functions (quadruple zeta for CCSD(T)), on ωB97X-D3(BJ) structures, with a shared spin–orbit shift and, unless the value is vertical, zero-point energy. A member may never have been made. Each ion has the lowest form that any start reached. Other isomers weren't searched for, and may lie lower. The check that follows covers only the members that are marked as within it. On 16 measured thresholds of dissociative ionisation (of halomethanes, three hydrides and three carbonyls), ωB97M-V is off by a mean of 0.25 eV (2.1%), which passes the limit of 3% that was set beforehand, as do its trends."], "members": [{"member": "e⁻ + TiMe → Ti⁺ + CH3 + 2 e⁻", "note": "ωB97M-V is 0.37 eV from CCSD(T) for this value, so the main value is unsure.", "ωB97M-V": 8.71, "PBE0-D3(BJ)": 8.9, "r²SCAN-D4": 8.89, "B2GP-PLYP-D3(BJ)": 8.81, "CCSD(T)": 9.08}, {"member": "e⁻ + TiMeF → TiF⁺ + CH3 + 2 e⁻", "ωB97M-V": 9.58, "PBE0-D3(BJ)": 9.66, "r²SCAN-D4": 9.74, "B2GP-PLYP-D3(BJ)": 9.6, "CCSD(T)": 9.77}, {"member": "e⁻ + TiMeF2 → TiF2⁺ + CH3 + 2 e⁻", "ωB97M-V": 10.62, "PBE0-D3(BJ)": 10.61, "r²SCAN-D4": 10.56, "B2GP-PLYP-D3(BJ)": 10.6, "CCSD(T)": 10.75}, {"member": "e⁻ + TiMeF3 → TiF3⁺ + CH3 + 2 e⁻", "ωB97M-V": 11.85, "PBE0-D3(BJ)": 11.77, "r²SCAN-D4": 11.58, "B2GP-PLYP-D3(BJ)": 11.78, "CCSD(T)": 11.91}], "agreement": {"margin": 0.05, "all methods": {"on_each_member's_sign": {"agree": 4, "disagree": 0}, "on_each_pair's_order": {"agree": 6, "disagree": 0}}, "PBE0-D3(BJ) against ωB97M-V": {"on_each_member's_sign": {"agree": 4, "disagree": 0}, "on_each_pair's_order": {"agree": 6, "disagree": 0}, "mean_difference": 0.045, "mean_absolute_difference_as_percent_of_the_mean_size": 0.9, "mean_absolute_difference_in_changes_between_members_as_percent_of_their_mean_size": 8.6}, "r²SCAN-D4 against ωB97M-V": {"on_each_member's_sign": {"agree": 4, "disagree": 0}, "on_each_pair's_order": {"agree": 6, "disagree": 0}, "mean_difference": 0.0025, "mean_absolute_difference_as_percent_of_the_mean_size": 1.6, "mean_absolute_difference_in_changes_between_members_as_percent_of_their_mean_size": 15.0}, "B2GP-PLYP-D3(BJ) against ωB97M-V": {"on_each_member's_sign": {"agree": 4, "disagree": 0}, "on_each_pair's_order": {"agree": 6, "disagree": 0}, "mean_difference": 0.0075, "mean_absolute_difference_as_percent_of_the_mean_size": 0.5, "mean_absolute_difference_in_changes_between_members_as_percent_of_their_mean_size": 5.3}, "CCSD(T) against ωB97M-V": {"on_each_member's_sign": {"agree": 4, "disagree": 0}, "on_each_pair's_order": {"agree": 6, "disagree": 0}, "mean_difference": 0.188, "mean_absolute_difference_as_percent_of_the_mean_size": 1.8, "mean_absolute_difference_in_changes_between_members_as_percent_of_their_mean_size": 9.5}}}, {"quantity": "the threshold at 0 K of dissociative attachment, with the electron on what remains, in eV", "methods_and_checks": ["A threshold is the least energy that an electron has to bring for the parts at rest, with no barrier or resonance calculated, and a negative one means that the step gives out energy. Single points in PySCF, in a triple-zeta basis with diffuse functions (quadruple zeta for CCSD(T)), on ωB97X-D3(BJ) structures, with a shared spin–orbit shift and, unless the value is vertical, zero-point energy. A member may never have been made. Each ion has the lowest form that any start reached. Other isomers weren't searched for, and may lie lower. Thresholds of attachment aren't checked against measurements."], "members": [{"member": "e⁻ + TiMe → Ti⁻ + CH3", "ωB97M-V": 2.05, "PBE0-D3(BJ)": 2.1, "r²SCAN-D4": 1.95, "B2GP-PLYP-D3(BJ)": 2.11, "CCSD(T)": 2.09}, {"member": "e⁻ + TiMeF → TiF⁻ + CH3", "ωB97M-V": 1.79, "PBE0-D3(BJ)": 1.86, "r²SCAN-D4": 1.88, "B2GP-PLYP-D3(BJ)": 1.8, "CCSD(T)": 1.76}, {"member": "e⁻ + TiMeF2 → TiF2⁻ + CH3", "ωB97M-V": 1.7, "PBE0-D3(BJ)": 1.87, "r²SCAN-D4": 1.86, "B2GP-PLYP-D3(BJ)": 1.72, "CCSD(T)": 1.78}, {"member": "e⁻ + TiMeF3 → TiF3⁻ + CH3", "note": "In the reference determinant of CCSD(T), TiF3⁻ is a mixture of spins (⟨S²⟩ is 0.57, against 0.00 for a pure singlet), which makes CCSD(T) less sure.", "ωB97M-V": 1.31, "PBE0-D3(BJ)": 1.51, "r²SCAN-D4": 1.67, "B2GP-PLYP-D3(BJ)": 1.51, "CCSD(T)": 1.53}], "agreement": {"margin": 0.05, "all methods": {"on_each_member's_sign": {"agree": 4, "disagree": 0}, "on_each_pair's_order": {"agree": 5, "disagree": 0, "too_close_to_tell": 1}}, "PBE0-D3(BJ) against ωB97M-V": {"on_each_member's_sign": {"agree": 4, "disagree": 0}, "on_each_pair's_order": {"agree": 5, "disagree": 0, "too_close_to_tell": 1}, "mean_difference": 0.123, "mean_absolute_difference_as_percent_of_the_mean_size": 7.2, "mean_absolute_difference_in_changes_between_members_as_percent_of_their_mean_size": 23.8}, "r²SCAN-D4 against ωB97M-V": {"on_each_member's_sign": {"agree": 4, "disagree": 0}, "on_each_pair's_order": {"agree": 5, "disagree": 0, "too_close_to_tell": 1}, "mean_difference": 0.128, "mean_absolute_difference_as_percent_of_the_mean_size": 10.4, "mean_absolute_difference_in_changes_between_members_as_percent_of_their_mean_size": 62.8}, "B2GP-PLYP-D3(BJ) against ωB97M-V": {"on_each_member's_sign": {"agree": 4, "disagree": 0}, "on_each_pair's_order": {"agree": 6, "disagree": 0}, "mean_difference": 0.0725, "mean_absolute_difference_as_percent_of_the_mean_size": 4.2, "mean_absolute_difference_in_changes_between_members_as_percent_of_their_mean_size": 26.4}, "CCSD(T) against ωB97M-V": {"on_each_member's_sign": {"agree": 4, "disagree": 0}, "on_each_pair's_order": {"agree": 5, "disagree": 0, "too_close_to_tell": 1}, "mean_difference": 0.0775, "mean_absolute_difference_as_percent_of_the_mean_size": 5.4, "mean_absolute_difference_in_changes_between_members_as_percent_of_their_mean_size": 34.2}}}]}